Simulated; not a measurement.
{"formula": "Sr3Au3In8", "space_group": "C2/m", "property": "plasma frequency and Fermi velocity", "method": {"name": "r²SCAN", "program": "The DFT code and BoltzTraP2 26.3.1", "known_error": "In our tests on 28 metals, its plasma frequencies missed the measured ones by 13% in the median and were mostly too high, most of all in the magnets Fe and FeSn, at 1.7 and 2.6 times the measured."}, "notes": ["BoltzTraP2 interpolated the bands from 3692 irreducible k-points. The sums over the Fermi surface are at 300 K, without spin–orbit coupling. The plasma frequency is Drude's, unscreened. All electrons are taken to have one mean free path λ, which isn't calculated. Correlations that make electrons heavier are left out."], "values": {"plasma_frequency_eV": 3.64, "rms_fermi_velocity_1e5_m_per_s": 6.37, "resistivity_times_mean_free_path_1e-16_ohm_m2": 24.7, "lowest_plasma_frequency_eV": 3.14, "highest_plasma_frequency_eV": 4.41, "resistivity_times_mean_free_path_along_best_axis_1e-16_ohm_m2": 17.4, "resistivity_times_mean_free_path_along_worst_axis_1e-16_ohm_m2": 32.5}, "structure": {"cell": {"a": 17.599, "b": 4.824, "c": 10.404, "beta": 125.99}, "sites": [["Sr", "2a", 0, 0, 0], ["Sr", "4i", 0.29, 0, 0.2842], ["Au", "2c", 0, 0, 0.5], ["Au", "4i", 0.3493, 0, 0.9917], ["In", "4i", 0.1415, 0, 0.4324], ["In", "4i", 0.1509, 0, 0.8722], ["In", "4i", 0.3446, 0, 0.7199], ["In", "4i", 0.497, 0, 0.3224]], "relaxed_in": "r²SCAN", "starting_structure": "a calculated one from the Alexandria database"}, "ground_state": {"method": "r²SCAN", "program": "dft", "energy_above_hull_meV_per_atom": 52, "magnetic_order": "none"}, "notes_on_the_results": {"notes": ["The plasma frequency is 4.41 eV along b, 3.22 at 23° from [101] and 3.14 at 11° from [10−1], with a root mean square of 3.64. On their own k-mesh, these sums have 0.32 states per eV and atom at the Fermi level.", "The resistivity times λ is 17.4 × 10⁻¹⁶ Ω m² along b, 30.2 at 25° from the normal to the ab plane and 32.5 at 6° from [10−1], with a harmonic mean of 24.7."]}, "run_times": {"this_property": ["r²SCAN single point with band energies, 11 runs (14 atoms, 135 k-points): from 19 s (bands at 69 k-points) to 2.6 min (bands at 1,256 k-points) on 16 vCPUs, summing to 11 min.", "BoltzTraP2, band interpolation and Boltzmann transport, 4 runs (14 atoms): from 6 s (6 bands, 69 irreducible k-points) to 11 s (7 bands, 1,256 irreducible k-points) on 4 vCPUs (Intel Xeon), summing to 32 s.", "BoltzTraP2, band interpolation and Boltzmann transport (14 atoms, 7 bands, 3,692 irreducible k-points): 38 s on 32 vCPUs (AMD EPYC).", "Together these used 3.2 vCPU-hours."]}}